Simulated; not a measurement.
{"material": "amorphous Si₆₃B₃₇ oxide", "nominal_atomic_percent": {"B": 13.14, "O": 64.48, "Si": 22.38}, "how_its_cells_were_made": "The learned potential PET-MAD-S 1.6 cooled 6 melts of about 101 atoms (starting temperature 4400 to 4500 K) at 120 K/ps, with its pressure corrected to DFT's, to 45% of their starting temperature, and then to 300 K in a few ps. VASP, in r²SCAN+rVV10 without spin, then relaxed each glass's atoms and volume at 0 K. Springs kept the hot anions from pairing. So fast a quench leaves more disorder than a real glass has, and the composition may really crystallise or unmix.", "cell": "Number 5 of 6. One cell's values scatter about the glass's.", "atoms_in_the_cell": {"B": 14, "O": 67, "Si": 23}, "structure": {"method": "A learned potential's quench, last relaxed in r²SCAN+rVV10 by our DFT code.", "cubic_cell_side_angstrom": 11.431, "positions_angstrom": {"B": [[8.69, 8.15, 5.92], [2.1, 5.56, 2.71], [5.23, 4.71, 5.61], [9.27, 2.74, 0.49], [11.22, 4.92, 2.32], [6.45, 5.94, 2.22], [9.14, 4.97, 10.53], [8.6, 5.01, 6.7], [11.17, 7.69, 5.88], [5.79, 1.53, 3.63], [2.35, 11.41, 7.83], [10.61, 2.76, 3.29], [9.77, 3.16, 8.03], [0.42, 9.9, 7.18]], "O": [[2.74, 6.33, 3.65], [5.68, 2.39, 0.68], [7.21, 7.74, 9.07], [1.69, 1.17, 8.02], [3.23, 1.91, 11.23], [1.07, 0.49, 11.38], [8.41, 5.12, 5.36], [6.33, 2.71, 3.19], [5.79, 5.81, 5.06], [3.25, 4.64, 8.21], [5.55, 6.95, 2.06], [10.15, 10.75, 11.04], [8.6, 1.09, 6.14], [7.87, 9.42, 10.95], [5.57, 5.76, 8.83], [1.61, 3.4, 6.65], [9.48, 3.76, 11.03], [10.13, 5.91, 10.42], [1.1, 6.89, 11.17], [0.23, 1.86, 3.16], [3.46, 5.88, 10.46], [7.87, 5.25, 10.08], [11.04, 2.79, 8.4], [0.22, 8.62, 6.74], [5.56, 0.52, 2.73], [5.65, 9.91, 9.41], [10.22, 8.18, 0.19], [9.85, 7.44, 5.72], [10.77, 10.69, 7.48], [10.19, 1.72, 0.55], [3.35, 7.83, 0.79], [3.86, 4.62, 5.68], [11.2, 11.05, 1.97], [5.29, 1.0, 9.93], [2.64, 8.63, 5.3], [0.58, 6.94, 5.11], [1.39, 11.07, 4.19], [8.34, 11.2, 8.38], [7.84, 5.8, 7.52], [1.59, 8.65, 3.19], [0.94, 4.94, 3.06], [3.37, 10.77, 10.59], [5.72, 7.93, 11.13], [3.16, 0.03, 1.64], [1.7, 10.31, 7.34], [10.43, 3.83, 2.46], [4.83, 3.62, 10.01], [8.62, 9.26, 6.69], [11.25, 1.62, 6.12], [6.03, 3.69, 6.09], [9.66, 2.54, 4.24], [9.69, 9.03, 9.14], [10.84, 5.96, 1.53], [8.17, 2.71, 1.3], [10.25, 11.42, 4.39], [3.85, 10.29, 3.8], [4.01, 2.36, 6.96], [3.68, 11.25, 8.11], [9.6, 4.22, 7.2], [7.48, 6.08, 3.11], [7.58, 7.69, 5.28], [5.12, 9.6, 1.62], [8.68, 2.41, 8.42], [5.46, 1.36, 4.94], [2.55, 5.43, 1.43], [6.35, 4.77, 1.51], [6.42, 1.41, 7.42]], "Si": [[4.27, 4.99, 9.4], [0.69, 2.23, 7.32], [9.34, 10.02, 7.91], [7.34, 6.18, 4.72], [7.13, 6.13, 8.92], [3.16, 3.75, 6.88], [6.67, 3.18, 1.66], [2.66, 0.43, 0.14], [9.92, 1.3, 5.27], [4.93, 8.08, 1.09], [5.49, 2.17, 6.35], [10.96, 6.74, 0.11], [2.37, 9.77, 4.12], [7.99, 1.17, 7.64], [4.53, 11.07, 9.47], [4.45, 10.83, 2.42], [1.89, 7.5, 4.36], [2.6, 6.52, 0.23], [0.1, 0.24, 3.42], [9.48, 9.32, 10.72], [4.76, 2.25, 10.81], [10.99, 0.32, 0.52], [6.61, 8.81, 10.12]]}}, "density": {"method": "The volume that VASP's r²SCAN+rVV10 gave after the learned potential's quench.", "known_error": "It was 4% from the measured density (root mean square) in 45 oxide glasses and dense films.", "g_per_cm3": 2.08}, "thermal_conductivity": {"method": "Calculated by the harmonic theory of Allen and Feldman, in r²SCAN+rVV10 without spin, by our plane-wave PAW DFT code. That relaxed the cell's atoms again at its volume, to 0.003 eV/Å, and found its force constants by perturbation theory, at 500 eV and Γ. They were interpolated to 4×4×4 wavevectors, with the long-ranged forces of the Born charges. A mode's diffusivity sums its couplings to the others by the heat flux, and we gave that sum's delta function a Gaussian's standard deviation of 1.6 meV, which is four spacings of the lower half of the modes. The modes have Bose–Einstein statistics, and the structure is frozen at every temperature. Anharmonicity, the long free paths of sound waves, any electrons' heat and a film's interfaces are left out.", "known_error": "It usually reads low, and it failed its check on films. For about 55 bulk oxide glasses at room temperature, it gave a median 0.8 of the measured value, and 0.65 to 1.1 for eight in ten. About a quarter of those were measured as diffusivities, which we multiplied by our own heat capacities. For 19 oxide and nitride films the median was 0.8 too, but that range was 0.5 to 1.6, and it predicted the changes between one laboratory's films no better than assuming none. In–Zn and In–Ga–Zn oxides read 0.45 to 0.75, and no oxide of Hf or Zr could be checked. Other temperatures are nearly unchecked, and the cold values can be much lower still, as Si₃N₄'s was at 100 K.", "cautions": ["Some of these results are doubtful; see the notes after them."], "at_300_k_w_per_m_k": 0.814, "along_x_y_and_z_at_300_k_w_per_m_k": [0.97, 0.881, 0.59], "by_temperature_w_per_m_k": {"100 K": 0.426, "150 K": 0.571, "200 K": 0.675, "250 K": 0.753, "300 K": 0.814, "400 K": 0.901, "500 K": 0.959, "600 K": 0.998}, "notes_on_the_results": {"cautions": ["In this cell, some interpolated modes away from Γ are imaginary, and are left out."]}}, "dielectric_response": {"method": "Perturbation theory in r²SCAN+rVV10 by our DFT code, on a shifted 2×2×2 mesh, with the ions' part from the harmonic modes at Γ. One soft mode can dominate that part in a cell.", "known_error": "These weren't themselves checked against measurements. In 356 oxide cells both constants were a median 2% above those of a method in VASP, whose static constant erred by about 25% against measured oxides. That one was 1.6 to 1.8 times too high for five of nine films with much La or Zr, and only 0.4 to 0.6 of the four highest measured constants, those of Nb₂O₅, SrTa₂O₆, LaLuO₃ and a bismuth borate.", "electronic_dielectric_constant": 2.12, "static_dielectric_constant": 3.61, "mean_born_charges_e": {"B": 2.24, "O": -1.57, "Si": 3.21}}, "run_times": ["r²SCAN+rVV10 relaxation, perturbation theory with a field and Allen–Feldman sums in our DFT code (104 atoms): 445 s on 16 vCPUs (AMD EPYC)."]}